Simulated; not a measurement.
{"formula": "CaCoRhGe2", "space_group": "I-4m2", "property": "band gap", "method": {"name": "HSE06, without phonons or spin–orbit coupling", "program": "dft", "known_error": "In our tests HSE06 closed several narrow gaps, of up to 0.3 eV, and an optical one of 0.75 eV. A zero can also be false where the real crystal has a lower symmetry."}, "notes": ["The remaining notes are on the crystal's structure and ground state.", "r²SCAN puts the magnetic metals Cr, Fe and Co too low in energy beside many of their compounds, so one that has been made can seem unstable, most of all where that element is among its competing phases."], "caution": "Some of these results are doubtful; see the notes after them.", "structure": {"cell": {"a": 4.047, "c": 10.379}, "sites": [["Ca", "2a", 0, 0, 0], ["Co", "2c", 0, 0.5, 0.25], ["Rh", "2d", 0, 0.5, 0.75], ["Ge", "4e", 0, 0, 0.3719]], "relaxed_in": "r²SCAN", "starting_structure": "a calculated one from the Open Quantum Materials Database"}, "values": {"band_gap_eV": 0.0, "sizes_of_the_largest_moments_within_atomic_spheres_μB": {"Co": 1.63}}, "ground_state": {"method": "r²SCAN", "program": "dft", "energy_above_hull_meV_per_atom": 24, "band_gap_eV": 0.0, "magnetic_order": "antiferromagnetic", "kind_of_order_is_decided_in_this_method": false}, "notes_on_the_results": {"notes": ["The moments change markedly in HSE06: one on Co is 1.63 μB, against 0.59 μB in r²SCAN.", "In a metal a hybrid usually overstates the moments of d electrons, so the larger moment needn't be the right one.", "The remaining notes are on the crystal's structure and ground state.", "The magnetic order is undecided, since the lowest states are too close to rank with confidence. Only some starts reach its moments, and DFT often gives such a metal moments that the real one lacks, so this one's may not be real."]}, "run_times": {"this_property": ["HSE06 single point with band energies (10 atoms, 108 k-points, bands at 8 k-points, spin-polarised): 1.8 min on 16 vCPUs (AMD EPYC).", "HSE06 single point (10 atoms, 108 k-points, spin-polarised): 53 s on 16 vCPUs (AMD EPYC).", "Together these used 43 vCPU-minutes."]}}